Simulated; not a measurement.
{"formula": "NbTe4", "space_group": "P4/mcc", "property": "surface energy and work function", "of": {"face": "(2 1 0)", "termination": "Te, with Te at 0.54 Å, half a plane of Te at 0.83 Å and Te at 2.20 Å beneath it as cut"}, "method": {"name": "r²SCAN+rVV10 on a slab", "program": "dft", "known_error": "In our r²SCAN tests, work functions were 0.2 eV too low on average and up to 0.7 (37 faces of 16 crystals), and five elements' mean surface energies within 21% of measurement; compounds' are untested."}, "notes": ["The surface stress is rough: in our test on one face of a metal, it went from 0.8 to 1.9 N/m with the mesh and the thickness.", "The cut isn't flat, but goes round some atoms.", "The cut breaks 6.0 Te–Te (2.94 Å) bonds per nm², for the two new faces together.", "The slab is bare and stoichiometric. A learned potential (PET-OMat) chose its cut and starting positions, from which r²SCAN+rVV10 relaxed it. A reconstruction may have been missed, and no other thickness was tried.", "The values leave out spin–orbit coupling.", "The remaining notes are on the crystal's structure and ground state.", "A real form can lie above another if it is made at high pressure or temperature. DFT can also misrank two forms, as r²SCAN puts rutile above anatase, and hcp Co above bcc."], "caution": "Some of these results are doubtful; see the notes after them.", "values": {"surface_energy_J_per_m2": 0.31, "work_function_eV": 4.21, "tensile_surface_stress_averaged_over_directions_N_per_m": 0.2, "outer_atoms_move_out_from_slab_middle_A": {"Te": -0.27}}, "structure": {"cell": {"a": 6.54, "c": 6.884}, "sites": [["Nb", "2a", 0, 0, 0.25], ["Te", "8m", 0.1424, 0.3258, 0]], "relaxed_in": "r²SCAN+rVV10", "starting_structure": "a calculated one from the Materials Project", "slab": {"atoms": 40, "thickness_A": 11.7, "surface_cell": {"a": 6.88, "b": 14.62, "gamma": 90.0}}}, "ground_state": {"method": "r²SCAN+rVV10", "program": "dft", "energy_above_hull_meV_per_atom": 18, "magnetic_order": "none"}, "notes_on_the_results": {"notes": ["The atoms of so soft a crystal can stay where the learned potential left them, with forces under the limit, so the outer atoms' moves are unsure.", "The remaining notes are on the crystal's structure and ground state.", "The crystal lies 18 meV per atom above another structure of this formula, one from the Materials Project in space group P4/ncc."]}, "run_times": {"this_property": ["The learned potential PET-OMat, first guess at the structure, which DFT may not use (10 atoms): 10 s on 4 vCPUs (AMD EPYC).", "The learned potential PET-OMat, screening and relaxations of candidate slabs, 3 runs (at most 112 atoms): from 64 s (1 face) to 3.0 min (13 faces) on 16 vCPUs (AMD EPYC), summing to 5.8 min.", "r²SCAN+rVV10 relaxation in a fixed cell (20 atoms, 36 k-points, cell with vacuum, 6 steps): 2.4 min on 4 vCPUs (Intel Xeon 6975P-C).", "r²SCAN+rVV10 relaxation in a fixed cell (30 atoms, 24 k-points, cell with vacuum, 6 steps): 44 s on 16 vCPUs (AMD EPYC).", "r²SCAN+rVV10 relaxation in a fixed cell (40 atoms, 18 k-points, cell with vacuum, 10 steps): 7 s on one H100 GPU.", "r²SCAN+rVV10 single point, 2 runs: 3 s (20 atoms, 72 k-points, cell with vacuum) and 5 s (10 atoms, 736 k-points) on one H100 GPU.", "r²SCAN+rVV10 single point, 2 runs (10 atoms, 720 k-points): 40 to 83 s each on 4 vCPUs (Intel Xeon 6975P-C).", "r²SCAN+rVV10 single point, 2 runs (cell with vacuum): 33 s (30 atoms, 48 k-points) and 56 s (40 atoms, 32 k-points) on 16 vCPUs (AMD EPYC).", "Together these used 2.4 vCPU-hours and 15 s of an H100.", "These runs were for 3 cuts of its faces together."]}}